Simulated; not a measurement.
{"formula": "CdMn2TiO6", "space_group": "R3", "property": "refractive index and optical absorption", "method": {"name": "r²SCAN+U by independent particles, moved to HSE06's gap, without excitons, local fields, phonons or spin–orbit coupling", "program": "dft", "known_error": "We have no test on magnets, and in our tests on 54 other crystals with direct gaps over 1.2 eV, it missed the refractive index measured below the gap by 3% on average."}, "notes": ["In a magnet one shift for all transitions is crude, and those within an ion's own shell, which colour many such crystals, are missing.", "The onsets share the error of HSE06's gap. In our tests on 44 magnetic insulators of 3d metals, HSE06 missed the measured gap, mostly an edge of absorption, by 0.7 eV on average, and was usually too wide.", "Coordinates of k are in the reciprocal axes of the conventional cell.", "The remaining notes are on the crystal's structure and ground state.", "In our tests on oxides, the gap in r²SCAN with a U missed measured ones by 0.5 eV on average, and was about as often too wide as too narrow.", "r²SCAN+U can choose the wrong magnetic order, or give one to a crystal that really has none."], "values": {"refractive_index_at_long_wavelengths": 2.54, "electronic_permittivity": 6.47, "refractive_index_at_589_nm": 3.65, "refractive_index_at_589_nm_by_polarisation": {"across c": 3.82, "along c": 3.27}, "birefringence_at_long_wavelengths": 0.099, "birefringence_at_589_nm": 0.555, "abbe_number": null, "onset_of_direct_absorption_at_1_per_μm_eV": 2.08, "onset_above_band_gap_eV": 0.22, "onset_of_direct_absorption_at_10_per_μm_eV": 2.09, "direct_absorption_at_589_nm_per_μm": 13, "efficiency_of_an_ideal_solar_cell_0.5_μm_thick_by_direct_absorption_percent": 18.5}, "structure": {"cell": {"a": 5.144, "c": 14.407}, "sites": [["Cd", "3a", 0, 0, 0], ["Mn", "3a", 0, 0, 0.2126], ["Mn", "3a", 0, 0, 0.7272], ["Ti", "3a", 0, 0, 0.5211], ["O", "9b", 0.0138, 0.6998, 0.1309], ["O", "9b", 0.072, 0.3439, 0.2814]], "relaxed_in": "r²SCAN+U (U = 1.7 eV on Mn and 1.4 eV on Ti)", "starting_structure": "a calculated one from the Alexandria database"}, "ground_state": {"method": "r²SCAN+U", "program": "dft", "energy_above_hull_meV_per_atom": 28, "magnetic_order": "ferromagnetic"}, "notes_on_the_results": {"notes": ["Every transition is moved up by 0.84 eV, which makes the least direct gap 2.08 eV, as in HSE06. The band gap in HSE06 is 1.86 eV, and without phonons nothing is absorbed between the two.", "The transition across r²SCAN+U's least direct gap, at a point near k = (0.39, 0.16, 0.26), is weak: its Kane energy 2|p|²/m is 0.44 eV, as a mean over polarisations (0.51 across c and 0.31 along c). No transition at that point up to 3.0 eV higher has a mean Kane energy of 1 eV. But absorption is strong just above that gap, so the transition across the least direct gap doesn't describe the edge.", "Up to 9 eV, the mean ε₂, smoothed by 0.1 eV, has peaks of 6.5 at 2.8 eV, 4.0 at 4.1 eV, 5.5 at 5.9 eV and 5.9 at 7.9 eV.", "Light of 589 nm lies above the direct gap, so the index there is the real part of a complex one, which we haven't tested and which can change fast with the wavelength. The mean index doesn't rise from 656 nm to 486, where it is 3.01 and 2.97, so it has no Abbe number.", "Sunlight (AM1.5G) offers 18.0 mA/cm² above the band gap of 1.86 eV, of which a film 500 nm thick on a mirror, with no reflection at its front, absorbs 13.0 by direct transitions. With only the radiative loss of a perfect absorber with that gap, a film's efficiency would be 18.5%.", "The remaining notes are on the crystal's structure and ground state.", "The gap depends on the magnetic order: on the k-points of the final runs in r²SCAN+U, an order with opposed spins at +2.7 meV per Mn has a gap about 0.4 eV wider than the given order's."]}, "run_times": {"this_property": ["HSE06 single point with band energies (10 atoms, 4×4×4 k-mesh, bands at 3 k-points, spin-polarised): 56 s on 16 vCPUs (Intel Xeon).", "r²SCAN+U single point with independent-particle optics (10 atoms, 8×8×8 k-mesh, 95 bands, k·p interpolation between the k-points, spin-polarised): 93 s on 16 vCPUs (Intel Xeon).", "r²SCAN+U single point with independent-particle optics (10 atoms, 8×8×8 k-mesh, 1 k-point for the optics, 28 empty bands, spin-polarised): 52 s on 16 vCPUs (Intel Xeon).", "Together these used 54 vCPU-minutes."]}}